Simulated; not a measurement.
{"formula": "NdIrGe2", "space_group": "Immm", "property": "Mössbauer parameters", "of": {"nucleus": "193Ir"}, "method": {"name": "r²SCAN", "program": "our DFT code", "known_error": "These runs use's own PAW data, which differ from the ground state's."}, "notes": ["Spin–orbit coupling is left out, which can move the gradients at and beside Ir. In our tests it moved some heavy elements' by next to nothing, and Bi's in Bi₂Se₃ by over half.", "Where the asymmetry is near 1, the signs and Vzz's axis say little.", "The remaining notes are on the crystal's structure and ground state.", "Nd is calculated as trivalent, with its 4f electrons held in the core, so their moment and levels are left out. Its PAW file is pslibrary's, regenerated with an added f projector that was set by agreement with VASP.", "The ground state's values with spin–orbit coupling are our DFT code's without it, plus the changes that VASP finds in r²SCAN, since our DFT code can't add it with our PAW files that hold 4f electrons in the core."], "caution": "The crystal's structure or ground state is in some doubt; see the notes after the results.", "structure": {"cell": {"a": 4.374, "b": 8.95, "c": 16.222}, "sites": [["Nd", "4g", 0, 0.241, 0], ["Nd", "4i", 0, 0, 0.2068], ["Ir", "8l", 0, 0.2469, 0.3536], ["Ge", "4i", 0, 0, 0.4218], ["Ge", "4j", 0.5, 0, 0.0773], ["Ge", "8l", 0, 0.3447, 0.1992]], "relaxed_in": "r²SCAN", "starting_structure": "a calculated one from the Materials Project"}, "values": {"sites": {"Ir": {"isomer_shift_mm_per_s": 0.1, "quadrupole_splitting_mm_per_s": -2.77, "Vzz_1e21_V_per_m2": -16.1, "asymmetry": 0.85, "Vzz_axis": "at 40° to its shortest bond (to Ge)"}}}, "ground_state": {"method": "r²SCAN", "program": "our DFT code", "energy_above_hull_meV_per_atom": 0, "magnetic_order_without_4f_moments": "none"}, "notes_on_the_results": {"notes": ["The parameters are for atoms at rest. Velocities are for the γ ray of 73 keV. The splitting has the sign of eQVzz, for the ground level's tabulated quadrupole moment Q of +751 mb (Stone, IAEA, INDC(NDS)-0833, 2021).", "By Löwdin's projections in our DFT code, Ir's d orbitals hold 8.08 electrons, and dxy + dx²−y² − (dxz + dyz)/2 − dz² is −0.03, with z along the axis of Vzz. These counts move charge from anions to cations, so they compare only between sites with like neighbours, and to about 0.03 electron. A positive imbalance makes Vzz more positive, but uneven p orbitals, which aren't counted, often outweigh it.", "The isomer shift is against Ir metal, from the density at the nucleus by a straight line that is fitted to the measured shifts of 7 sites. So few sites make the known error itself unsure, and five of them are complex ions, which we calculated in salts of our own choice. Any hyperfine field from the 4f moments of Nd is left out.", "The remaining notes are on the crystal's structure and ground state.", "Learned potentials relaxed some other structures of this formula and put them higher, and DFT didn't calculate them, so one may still be lower."]}, "run_times": {"this_property": ["Our DFT code, r²SCAN single point with electric field gradients (16 atoms, 648 k-points): 1.8 min on 4 vCPUs (Intel Xeon).", "Our DFT code, r²SCAN single point with electric field gradients on a coarser k-mesh as a check (16 atoms, 288 k-points): 96 s on 4 vCPUs (Intel Xeon).", "Our DFT code, r²SCAN single point (16 atoms, 288 k-points): 21 s on 16 vCPUs (AMD EPYC).", "Together these used 19 vCPU-minutes."]}}